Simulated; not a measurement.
{"material": "amorphous SiO₂/largely crystalline HfO₂ with an oxide layer of 75% Sn and 25% Y", "family": "dipole layers between amorphous silica and largely crystalline hafnia", "design": {"dopant": "Sn", "codopant": "Y", "share": 25}, "added_cations_1e14_per_cm2": {"Sn": 5.44, "Y": 1.81}, "method": "Learned potentials made this structure. NEP89 quenched the two films, and PET-MAD relaxed them, and then, with every mass set to 25 u, melted the middle of the stack at 5000 K, held it at 3200 K for 4.5 ps, cooled it to 1400 K in 9 ps and then to 100 K, and relaxed it. r²SCAN at 500 eV (PAW, Γ point, dipole correction) then relaxed it for up to 12 steps, towards 0.12 eV/Å. Atoms tagged 0 stayed where the potentials put them, and those tagged 2 moved as one body. The undoped stacks' and crystalline oxides' values were calculated beforehand in the DFT code, with the same PAW files. A threshold shift is the vacuum step of a blank, which is the same stack with a layer of HfO₂, less this stack's.", "check_against_measurements": "This method missed its check: for six elements, differences between mean shifts were 0.32 V off, where 0.25 was allowed and predicting no change gives 0.44. That supports a large change's direction, and not its size. The other quantities are unchecked. No measured shift was compared for Sn. Measured with Y alone, in other stacks: −0.14 V for 0.1 nm of its oxide, and −0.22 V for 0.7 nm (Zheng et al., IEEE Transactions on Electron Devices, 2022).", "limits": "There is no silicon channel, gate metal or fixed charge, and the layer was put at the interface by hand. The potentials have no explicit long-range electrostatics. PET-MAD's energies favour large dipoles more than r²SCAN's do, so it probably exaggerates differences between layers. The slab's free faces can set its gap. The melt's height is fixed by an assumed volume for each oxide, which the added thickness mostly repeats.", "note": "This is one small glass. Its step scatters from glass to glass by 0.6 to 1.2 V, depending on the layer, so only the mean of many is a prediction. A state's shares are as the DFT code divides it among the atoms, and another division would give other shares.", "zero_of_the_shifts": "The blank only adds HfO₂ to HfO₂, which should shift nothing, yet its vacuum step lies 0.26 ± 0.05 V from that of the stack with no layer, for an unknown cause. So the zero of these shifts is unsure by about that much, and those from the blank were mostly more negative than the measured ones. This layer's mean shift is negative from the blank and positive from the stack with no layer, so the calculation doesn't show which way it moves a threshold.", "threshold_shift_of_all_cells_V": {"mean": -0.056, "standard_error": 0.067, "cells": 123, "mean_from_the_stack_with_no_layer": 0.187}, "r2SCAN": {"vacuum_step_hafnia_less_silica_eV": -1.506, "slab_gap_eV": 3.34, "highest_filled_state_shares": {"Si": 0.0, "O": 0.95, "Hf": 0.04, "Sn": 0.0, "Y": 0.0}, "lowest_empty_state_shares": {"Si": 0.04, "O": 0.58, "Hf": 0.04, "Sn": 0.34, "Y": 0.0}, "threshold_shift_V": 0.885, "largest_force_left_eV_per_angstrom": 0.059, "dopants": {"Sn": {"effective_coordination_number": 4.97, "oxygen_bond_angstrom": 2.037, "share_of_its_oxygens_on_Si": 0.52, "share_of_its_oxygens_on_Hf": 0.56}, "Y": {"effective_coordination_number": 5.4, "oxygen_bond_angstrom": 2.243, "share_of_its_oxygens_on_Si": 0.2, "share_of_its_oxygens_on_Hf": 0.8}}, "Si_O_Si_bridges": 40, "oxygens_on_one_Si": 16, "O_O_bonds": 0}, "structure_from_the_learned_potentials": {"cell_angstrom": [10.5, 10.5, 30.0], "elements": "Si O O Si Si O O O O Si O O O Si O Si O Si O O O O Si O Si Si Si Si O O Si O O O Si Si Si Si O O O O Si O O O Si O O O O O O O O Si O O O O O O O O O Si O Si O Si O Si O O O Hf O O Hf O Hf Hf Hf O O Hf Hf O Hf O O O Hf O Hf O O O O O Hf Hf O O Hf O Hf O O O O O O Hf Hf O O Hf O O O O O Hf O Hf O O O Hf O Hf O O O Hf Hf O O Hf O O O O O O Sn Sn Sn O O O O O Y Y O Sn O O O O Sn O Sn O O", "tags": "01111010111010101101110001110011001101001000010100111111110111100010000121221121212121122221121111212221221111211112212212112222221221121211212111111111111111111111111", "positions_angstrom": [[6.169, 8.598, 8.801], [10.155, 8.771, 9.977], [9.96, 3.23, 10.011], [8.54, 0.331, 11.919], [8.325, 6.165, 15.117], [3.147, 6.063, 7.041], [3.431, 6.697, 11.331], [7.966, 6.501, 6.298], [5.296, 8.035, 10.029], [7.329, 6.595, 12.271], [8.017, 4.508, 15.056], [3.481, 0.656, 8.461], [5.936, 3.097, 13.769], [1.668, 5.991, 7.732], [8.212, 6.747, 13.602], [1.436, 3.488, 6.432], [1.297, 10.293, 11.766], [1.758, 1.18, 12.484], [7.749, 8.847, 8.992], [9.738, 6.36, 15.809], [5.106, 1.374, 10.43], [1.068, 7.648, 11.688], [9.06, 3.06, 6.778], [9.16, 4.525, 7.422], [2.323, 1.757, 8.649], [0.152, 3.758, 11.406], [5.388, 4.357, 12.89], [1.855, 6.479, 10.848], [2.502, 4.258, 5.419], [5.231, 5.897, 5.641], [8.835, 7.875, 9.694], [9.639, 4.148, 12.622], [0.892, 1.212, 9.17], [1.892, 6.64, 9.211], [4.593, 7.814, 11.448], [1.771, 2.425, 15.215], [6.396, 6.218, 6.785], [0.279, 9.059, 11.467], [6.425, 4.864, 7.722], [9.197, 1.808, 7.811], [7.994, 2.038, 15.706], [5.918, 7.503, 7.641], [6.14, 3.351, 7.146], [2.119, 2.193, 7.096], [5.834, 2.175, 8.215], [2.95, 2.771, 9.781], [3.899, 4.96, 6.069], [5.56, 0.945, 20.68], [10.445, 3.09, 5.838], [4.702, 3.563, 6.396], [4.153, 9.185, 12.19], [3.307, 1.456, 12.149], [1.17, 5.039, 11.164], [0.976, 2.469, 11.932], [6.642, 5.138, 12.149], [3.974, 2.385, 11.015], [4.513, 3.754, 11.661], [8.992, 0.838, 10.39], [7.493, 2.953, 6.263], [4.442, 7.272, 16.04], [8.168, 7.1, 10.984], [6.977, 10.378, 11.952], [1.653, 1.21, 14.094], [9.209, 6.753, 8.629], [0.376, 6.528, 6.811], [5.028, 0.92, 8.88], [8.879, 1.429, 13.04], [9.854, 1.72, 9.294], [5.696, 10.062, 8.38], [9.309, 6.097, 7.181], [1.32, 4.409, 7.792], [3.319, 8.395, 15.612], [7.356, 10.062, 22.763], [8.905, 9.699, 17.153], [2.102, 2.326, 24.529], [5.606, 3.697, 23.053], [0.325, 5.954, 18.709], [0.25, 2.978, 15.405], [3.858, 6.281, 24.156], [2.008, 8.649, 20.924], [2.106, 3.696, 23.056], [5.584, 9.926, 19.357], [9.105, 8.948, 23.056], [5.656, 8.641, 20.986], [5.609, 5.136, 24.58], [7.358, 2.03, 20.418], [0.36, 7.235, 20.392], [7.355, 7.536, 22.572], [0.358, 6.283, 24.156], [0.353, 7.535, 22.572], [9.106, 7.577, 24.529], [5.656, 6.025, 20.808], [2.122, 9.879, 19.281], [5.608, 10.386, 24.579], [1.989, 4.612, 18.975], [9.113, 8.662, 20.709], [3.881, 8.725, 19.186], [9.079, 3.374, 20.874], [2.103, 7.576, 24.531], [2.303, 5.433, 17.1], [2.105, 8.947, 23.057], [7.358, 6.282, 24.155], [3.851, 7.535, 22.573], [5.588, 9.567, 17.224], [0.356, 1.033, 24.154], [0.356, 10.06, 22.766], [0.377, 2.024, 20.437], [5.582, 3.419, 20.901], [3.848, 0.681, 18.721], [2.089, 3.416, 20.893], [0.352, 2.284, 22.57], [7.191, 5.936, 18.682], [4.568, 6.328, 18.612], [5.988, 7.324, 17.445], [7.358, 7.175, 20.494], [9.106, 10.386, 24.579], [3.85, 2.284, 22.57], [5.608, 4.624, 19.195], [0.358, 4.812, 22.766], [2.107, 10.385, 24.58], [6.935, 9.828, 14.789], [5.603, 2.327, 24.525], [3.809, 3.584, 18.968], [3.967, 7.218, 20.478], [2.109, 5.134, 24.581], [3.856, 1.033, 24.154], [9.103, 2.327, 24.525], [3.856, 4.811, 22.766], [5.604, 7.577, 24.527], [9.106, 3.698, 23.054], [7.172, 6.844, 16.002], [7.357, 1.034, 24.152], [3.855, 10.06, 22.766], [5.306, 4.587, 16.7], [0.44, 3.335, 18.883], [5.606, 8.948, 23.055], [3.817, 2.131, 20.443], [7.352, 2.287, 22.569], [7.193, 3.311, 18.841], [7.315, 0.195, 16.491], [9.107, 5.136, 24.579], [9.1, 6.144, 20.625], [7.357, 4.813, 22.764], [2.188, 7.399, 15.06], [7.006, 8.406, 18.909], [2.391, 1.685, 16.528], [9.217, 9.971, 19.1], [3.618, 5.303, 15.583], [6.376, 3.265, 15.682], [2.638, 9.249, 16.886], [0.531, 8.511, 18.789], [4.08, 9.678, 14.866], [9.436, 9.481, 12.29], [2.782, 3.637, 14.822], [9.062, 4.616, 19.028], [0.813, 7.193, 16.864], [5.964, 7.576, 12.461], [9.203, 2.971, 14.196], [7.312, 0.552, 18.786], [5.566, 1.548, 16.402], [9.085, 0.908, 20.588], [4.655, 5.415, 13.876], [3.92, 0.446, 16.65], [0.446, 0.551, 18.935], [5.729, 9.63, 13.31], [2.19, 0.877, 20.678], [2.232, 6.121, 20.354]]}, "structure_after_r2SCAN": {"cell_angstrom": [10.5, 10.5, 30.0], "elements": "Si O O Si Si O O O O Si O O O Si O Si O Si O O O O Si O Si Si Si Si O O Si O O O Si Si Si Si O O O O Si O O O Si O O O O O O O O Si O O O O O O O O O Si O Si O Si O Si O O O Hf O O Hf O Hf Hf Hf O O Hf Hf O Hf O O O Hf O Hf O O O O O Hf Hf O O Hf O Hf O O O O O O Hf Hf O O Hf O O O O O Hf O Hf O O O Hf O Hf O O O Hf Hf O O Hf O O O O O O Sn Sn Sn O O O O O Y Y O Sn O O O O Sn O Sn O O", "tags": "01111010111010101101110001110011001101001000010100111111110111100010000121221121212121122221121111212221221111211112212212112222221221121211212111111111111111111111111", "positions_angstrom": [[6.169, 8.598, 8.801], [10.185, 8.773, 9.932], [9.954, 3.227, 9.997], [8.571, 0.287, 11.861], [8.392, 6.057, 14.968], [3.147, 6.063, 7.041], [3.441, 6.635, 11.32], [7.966, 6.501, 6.298], [5.317, 7.958, 9.997], [7.351, 6.561, 12.184], [8.057, 4.414, 14.955], [3.481, 0.656, 8.461], [6.022, 3.027, 13.623], [1.668, 5.991, 7.732], [8.286, 6.663, 13.473], [1.436, 3.488, 6.432], [1.37, 10.246, 11.669], [1.787, 1.124, 12.413], [7.749, 8.847, 8.992], [9.817, 6.209, 15.631], [5.118, 1.344, 10.43], [1.069, 7.606, 11.663], [9.06, 3.06, 6.778], [9.16, 4.525, 7.422], [2.323, 1.757, 8.649], [0.184, 3.724, 11.379], [5.478, 4.3, 12.764], [1.867, 6.44, 10.836], [2.502, 4.258, 5.419], [5.231, 5.897, 5.641], [8.853, 7.895, 9.664], [9.692, 4.109, 12.605], [0.892, 1.212, 9.17], [1.892, 6.64, 9.211], [4.603, 7.747, 11.402], [1.824, 2.347, 15.094], [6.396, 6.218, 6.785], [0.318, 9.031, 11.416], [6.425, 4.864, 7.722], [9.197, 1.808, 7.811], [8.06, 1.944, 15.614], [5.918, 7.503, 7.641], [6.14, 3.351, 7.146], [2.119, 2.193, 7.096], [5.834, 2.175, 8.215], [2.956, 2.768, 9.771], [3.899, 4.96, 6.069], [5.609, 0.768, 20.461], [10.445, 3.09, 5.838], [4.702, 3.563, 6.396], [4.165, 9.15, 12.066], [3.336, 1.462, 12.14], [1.211, 4.991, 11.147], [0.98, 2.405, 11.883], [6.697, 5.1, 12.005], [3.991, 2.37, 10.984], [4.557, 3.746, 11.56], [9.013, 0.807, 10.353], [7.493, 2.953, 6.263], [4.506, 7.182, 15.854], [8.191, 7.127, 10.943], [7.017, 10.31, 11.815], [1.648, 1.104, 14.017], [9.209, 6.753, 8.629], [0.376, 6.528, 6.811], [5.028, 0.92, 8.88], [8.852, 1.392, 12.982], [9.854, 1.72, 9.294], [5.696, 10.062, 8.38], [9.309, 6.097, 7.181], [1.32, 4.409, 7.792], [3.371, 8.28, 15.413], [7.403, 9.856, 22.505], [8.956, 9.55, 16.925], [2.149, 2.12, 24.27], [5.653, 3.492, 22.795], [0.377, 5.777, 18.473], [0.317, 2.911, 15.332], [3.905, 6.075, 23.898], [2.048, 8.464, 20.669], [2.153, 3.49, 22.797], [5.634, 9.765, 19.143], [9.152, 8.742, 22.798], [5.706, 8.449, 20.734], [5.655, 4.93, 24.321], [7.405, 1.866, 20.159], [0.414, 7.043, 20.151], [7.401, 7.33, 22.313], [0.405, 6.077, 23.898], [0.4, 7.329, 22.313], [9.152, 7.371, 24.271], [5.709, 5.839, 20.569], [2.169, 9.705, 19.046], [5.654, 10.18, 24.32], [2.03, 4.429, 18.748], [9.172, 8.474, 20.458], [3.934, 8.566, 18.947], [9.113, 3.182, 20.603], [2.15, 7.37, 24.273], [2.365, 5.308, 16.902], [2.152, 8.741, 22.799], [7.404, 6.076, 23.897], [3.897, 7.329, 22.314], [5.642, 9.454, 17.008], [0.403, 0.827, 23.895], [0.403, 9.854, 22.507], [0.416, 1.84, 20.181], [5.643, 3.237, 20.636], [3.913, 0.527, 18.5], [2.132, 3.233, 20.634], [0.399, 2.078, 22.311], [7.242, 5.779, 18.441], [4.621, 6.181, 18.391], [6.04, 7.195, 17.244], [7.414, 6.984, 20.247], [9.153, 10.18, 24.321], [3.896, 2.078, 22.312], [5.655, 4.456, 18.941], [0.404, 4.606, 22.508], [2.153, 10.179, 24.322], [7.008, 9.717, 14.594], [5.65, 2.121, 24.266], [3.858, 3.423, 18.731], [4.024, 7.041, 20.227], [2.156, 4.928, 24.322], [3.903, 0.827, 23.896], [9.15, 2.121, 24.267], [3.903, 4.605, 22.508], [5.65, 7.371, 24.269], [9.153, 3.492, 22.795], [7.25, 6.776, 15.824], [7.404, 0.828, 23.894], [3.902, 9.854, 22.508], [5.338, 4.479, 16.524], [0.484, 3.155, 18.638], [5.652, 8.742, 22.797], [3.869, 1.956, 20.192], [7.398, 2.081, 22.31], [7.23, 3.145, 18.558], [7.382, 0.075, 16.294], [9.154, 4.93, 24.321], [9.151, 5.955, 20.372], [7.404, 4.607, 22.505], [2.283, 7.232, 14.858], [7.076, 8.265, 18.685], [2.492, 1.616, 16.386], [9.264, 9.788, 18.862], [3.657, 5.218, 15.391], [6.43, 3.159, 15.545], [2.666, 9.132, 16.669], [0.582, 8.338, 18.552], [4.115, 9.586, 14.686], [9.501, 9.473, 12.264], [2.818, 3.55, 14.636], [9.112, 4.444, 18.756], [0.879, 7.054, 16.657], [5.975, 7.521, 12.422], [9.269, 2.901, 14.134], [7.355, 0.401, 18.559], [5.611, 1.423, 16.167], [9.125, 0.714, 20.345], [4.745, 5.353, 13.748], [3.976, 0.328, 16.451], [0.482, 0.37, 18.696], [5.753, 9.602, 13.155], [2.238, 0.702, 20.425], [2.29, 5.941, 20.112]]}, "run_times": ["melt and quench of 2 cells with the learned potential PET-MAD, 64 runs (167 atoms): 2,192 to 5,399 s each on 4 vCPUs (AMD EPYC, Intel Xeon).", "r²SCAN relaxation, 127 runs (167 atoms): 117 to 1,279 s each on 16 vCPUs (AMD EPYC, Intel Xeon).", "HSE06 single point, 4 runs (167 atoms): 496 to 995 s each on 16 vCPUs (AMD EPYC, Intel Xeon)."]}